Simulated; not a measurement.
{"formula": "Y3Sc2Mg2", "space_group": "Cmmm", "property": "a calculation that gave no result", "of": {"calculation": "the spins' linear response", "settings": {"transition": "Néel", "functional": "r2SCAN"}}, "method": {"name": "the spins' linear response, for the crystal as relaxed in r²SCAN", "program": "dft"}, "caution": "The crystal's structure or ground state is in some doubt; see the notes after the results.", "structure": {"cell": {"a": 5.085, "b": 22.625, "c": 3.419}, "sites": [["Y", "2a", 0, 0, 0], ["Y", "4i", 0, 0.1539, 0], ["Sc", "4j", 0, 0.2844, 0.5], ["Mg", "4j", 0, 0.4279, 0.5]], "relaxed_in": "r²SCAN", "starting_structure": "a calculated one from the Alexandria database"}, "ground_state": {"method": "r²SCAN", "program": "dft", "energy_above_hull_meV_per_atom": 80, "magnetic_order": "antiferromagnetic"}, "notes_on_the_results": {"notes": ["The calculation in r²SCAN gave no ordering temperature. The response couldn't be completed, as happens where a moment dies on the finer mesh or the state is unstable, so there are no values.", "The remaining notes are on the crystal's structure and ground state.", "Only some starts reach its moments, and DFT often gives such a metal moments that the real one lacks, so this one's may not be real."]}, "run_times": {"this_calculation": ["r²SCAN single point (14 atoms, 42 k-points, spin-polarised, light settings): 33 s on 4 vCPUs (AMD EPYC).", "r²SCAN single point with exchange couplings, stopped by an error (14 atoms, 270 k-points, spin-polarised): 5.9 min on 16 vCPUs (AMD EPYC).", "Together these used 96 vCPU-minutes."]}}